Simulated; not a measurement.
{"formula": "TbIr4B4", "space_group": "P4_2/n", "property": "surface energy and work function", "of": {"face": "(1 1 0)", "termination": "half a plane of Tb, with B at 0.65 Å beneath it as cut"}, "method": {"name": "r²SCAN on a slab", "program": "our DFT code", "known_error": "In our r²SCAN tests, work functions were 0.2 eV too low on average and up to 0.7 (37 faces of 16 crystals), and five elements' mean surface energies within 21% of measurement; compounds' are untested."}, "notes": ["The surface stress is rough: in our test on one face of a metal, it went from 0.8 to 1.9 N/m with the mesh and the thickness.", "The cut leaves half of one plane on each side, and a face that ends in a whole plane can have very different values.", "The cut breaks 18.8 Tb–B (2.87 to 3.14 Å), 18.8 Tb–Ir (3.12 to 3.24 Å), 9.4 Ir–B (2.08 Å), 4.7 B–B (1.84 Å) and 4.7 Ir–Ir (2.76 Å) bonds per nm², besides 9.4 Tb–B (3.42 Å) contacts, for the two new faces together.", "The slab is bare and stoichiometric. A learned potential (PET-OMat) chose its cut and starting positions, from which r²SCAN relaxed it. A reconstruction may have been missed, and no other thickness was tried.", "The values leave out spin–orbit coupling.", "The remaining notes are on the crystal's structure and ground state.", "Tb is calculated as trivalent, with its 4f electrons held in the core, so their moment and levels are left out. Its PAW file is pslibrary's, regenerated with an added f projector that was set by agreement with VASP.", "The ground state's values with spin–orbit coupling are our DFT code's without it, plus the changes that VASP finds in r²SCAN, since our DFT code can't add it with our PAW files that hold 4f electrons in the core."], "structure": {"origin_choice": 2, "cell": {"a": 7.604, "c": 3.962}, "sites": [["Tb", "2a", 0.25, 0.25, 0.25], ["Ir", "8g", 0.0895, 0.6408, 0.1381], ["B", "8g", 0.0273, 0.9072, 0.1399]], "relaxed_in": "r²SCAN", "starting_structure": "a calculated one from the Materials Project", "slab": {"atoms": 72, "thickness_A": 10.8, "surface_cell": {"a": 7.92, "b": 10.75, "gamma": 90.0}}}, "values": {"surface_energy_J_per_m2": 2.07, "work_function_eV": 3.36, "tensile_surface_stress_averaged_over_directions_N_per_m": 2.0, "outer_atoms_move_out_from_slab_middle_A": {"Tb": -0.36}}, "ground_state": {"method": "r²SCAN", "program": "our DFT code", "energy_above_hull_meV_per_atom": 0, "magnetic_order_without_4f_moments": "none"}, "notes_on_the_results": {"notes": ["Another cut of this face gives 2.22 J/m², as the mean of its two sides."]}, "run_times": {"this_property": ["The learned potential PET-OMat, first guess at the structure, which DFT may not use (18 atoms): 15 s on 4 vCPUs (AMD EPYC).", "The learned potential PET-OMat, screening and relaxations of candidate slabs, 4 runs: from 1.8 min (at most 112 atoms, 1 face) to 5.3 min (at most 112 atoms, 13 faces) on 16 vCPUs, summing to 12 min.", "Our DFT code, r²SCAN relaxation in a fixed cell, 5 runs (cell with vacuum): from 85 s (54 atoms, 25 k-points, 7 steps) to 4.5 min (72 atoms, 25 k-points, 13 steps) on 16 vCPUs (Intel Xeon), summing to 13 min.", "Our DFT code, r²SCAN single point, 10 runs: from 35 s (18 atoms, 1,088 k-points) to 4.5 min (72 atoms, 56 k-points, cell with vacuum) on 16 vCPUs (Intel Xeon), summing to 25 min.", "Together these used 13 vCPU-hours.", "These runs were for 5 cuts of its faces together."]}}